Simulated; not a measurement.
{"material": "amorphous SiO₂/largely crystalline HfO₂ with an oxide layer of Te", "family": "dipole layers between amorphous silica and largely crystalline hafnia", "design": {"dopant": "Te", "codopant": null, "share": 50}, "added_cations_1e14_per_cm2": {"Te": 7.26}, "method": "Learned potentials made this structure. NEP89 quenched the two films, and PET-MAD relaxed them, and then, with every mass set to 25 u, melted the middle of the stack at 5000 K, held it at 3200 K for 4.5 ps, cooled it to 1400 K in 9 ps and then to 100 K, and relaxed it. r²SCAN at 500 eV (PAW, Γ point, dipole correction) then relaxed it for up to 12 steps, towards 0.12 eV/Å. Atoms tagged 0 stayed where the potentials put them, and those tagged 2 moved as one body. The undoped stacks' and crystalline oxides' values were calculated beforehand in the DFT code, with the same PAW files. A threshold shift is the vacuum step of a blank, which is the same stack with a layer of HfO₂, less this stack's.", "check_against_measurements": "This method missed its check: for six elements, differences between mean shifts were 0.32 V off, where 0.25 was allowed and predicting no change gives 0.44. That supports a large change's direction, and not its size. The other quantities are unchecked. No measured shift was compared for Te.", "limits": "There is no silicon channel, gate metal or fixed charge, and the layer was put at the interface by hand. The potentials have no explicit long-range electrostatics. PET-MAD's energies favour large dipoles more than r²SCAN's do, so it probably exaggerates differences between layers. The slab's free faces can set its gap. The melt's height is fixed by an assumed volume for each oxide, which the added thickness mostly repeats.", "note": "This is one small glass. Its step scatters from glass to glass by 0.6 to 1.2 V, depending on the layer, so only the mean of many is a prediction. A state's shares are as the DFT code divides it among the atoms, and another division would give other shares.", "zero_of_the_shifts": "The blank only adds HfO₂ to HfO₂, which should shift nothing, yet its vacuum step lies 0.26 ± 0.05 V from that of the stack with no layer, for an unknown cause. So the zero of these shifts is unsure by about that much, and those from the blank were mostly more negative than the measured ones.", "threshold_shift_of_all_cells_V": {"mean": -0.907, "standard_error": 0.072, "cells": 128, "mean_from_the_stack_with_no_layer": -0.642}, "r2SCAN": {"vacuum_step_hafnia_less_silica_eV": -0.639, "slab_gap_eV": 2.957, "highest_filled_state_shares": {"Si": 0.0, "O": 0.74, "Hf": 0.05, "Te": 0.21}, "lowest_empty_state_shares": {"Si": 0.01, "O": 0.44, "Hf": 0.01, "Te": 0.54}, "threshold_shift_V": -0.733, "largest_force_left_eV_per_angstrom": 0.497, "dopants": {"Te": {"effective_coordination_number": 3.69, "oxygen_bond_angstrom": 1.969, "share_of_its_oxygens_on_Si": 0.26, "share_of_its_oxygens_on_Hf": 0.59}}, "Si_O_Si_bridges": 43, "oxygens_on_one_Si": 10, "O_O_bonds": 0}, "structure_from_the_learned_potentials": {"cell_angstrom": [10.5, 10.5, 30.0], "elements": "Si Si Si O Si O Si O O O O Si Si Si Si O O Si O Si Si O O Si O Si O O Si O O Si O Si O Si Si O Si Si Si O O O O O O O O Si O O O O Si O O O O O O O O O O O O O O O O O O Hf Hf O O O O O O O O O Hf O O O O O O O O Hf O O O Hf O Hf O O Hf O Hf Hf Hf O O O Hf O O Hf Hf O O Hf O O Hf Hf O O O Hf Hf O O Hf Hf O Hf O O O O Hf Hf O O Hf O O Te O O Te Te O Te O O O O O O Te O O O O O O O Te Te Te", "tags": "101111000111011101011101101001101000010001110000010101001001000001010111211112112111222122212111221211221122222222112222112121111211212112121221111111111111111111111111", "positions_angstrom": [[2.738, 6.334, 11.463], [4.583, 10.281, 6.179], [5.642, 6.012, 11.126], [8.79, 1.018, 9.884], [0.282, 8.245, 11.944], [8.344, 3.69, 10.127], [7.96, 3.932, 8.565], [3.571, 0.845, 5.422], [2.392, 4.998, 7.684], [4.997, 3.58, 19.322], [5.813, 6.839, 9.739], [8.596, 6.151, 11.784], [2.43, 1.911, 5.938], [2.946, 1.35, 11.568], [5.218, 2.892, 10.507], [3.088, 0.753, 10.023], [4.439, 0.126, 7.782], [2.693, 8.249, 15.835], [9.932, 1.533, 7.438], [8.161, 2.204, 10.824], [0.049, 8.858, 14.698], [4.313, 6.454, 11.981], [4.771, 2.489, 8.96], [3.864, 0.275, 14.406], [5.514, 4.454, 10.686], [3.667, 1.329, 8.584], [3.018, 6.377, 9.855], [2.744, 3.464, 5.51], [8.448, 7.494, 6.736], [5.709, 3.018, 14.884], [3.54, 9.268, 14.914], [3.612, 7.319, 6.466], [2.014, 5.03, 12.078], [7.721, 10.218, 5.998], [0.664, 5.128, 5.818], [2.115, 6.365, 8.515], [6.062, 6.389, 8.205], [9.147, 2.224, 12.11], [2.249, 4.91, 6.059], [8.604, 1.15, 8.291], [9.87, 1.815, 5.834], [4.043, 2.554, 11.562], [10.407, 8.549, 10.38], [8.785, 6.404, 10.172], [9.361, 3.34, 5.497], [0.924, 1.578, 5.369], [7.606, 2.42, 8.107], [9.434, 7.773, 8.014], [8.337, 8.736, 5.696], [9.92, 7.297, 9.438], [4.711, 6.505, 7.345], [6.553, 2.04, 10.993], [7.852, 10.403, 7.61], [0.238, 9.353, 13.131], [9.651, 4.77, 6.24], [9.295, 4.494, 7.813], [0.641, 6.299, 9.146], [6.132, 10.405, 5.653], [3.072, 6.178, 5.41], [9.528, 7.319, 12.425], [4.128, 8.732, 5.88], [7.008, 7.414, 7.43], [8.808, 6.131, 5.906], [6.715, 4.896, 8.195], [2.352, 7.602, 7.476], [3.326, 0.428, 12.856], [8.712, 0.802, 5.254], [1.783, 7.596, 11.924], [2.51, 1.845, 7.566], [8.069, 2.765, 15.649], [6.99, 6.208, 12.012], [1.424, 1.834, 11.771], [8.75, 1.761, 24.672], [3.29, 6.971, 20.596], [0.579, 1.703, 19.243], [2.037, 1.791, 20.833], [2.087, 8.876, 20.584], [8.72, 3.512, 22.718], [7.171, 10.471, 19.094], [2.14, 4.81, 15.319], [1.065, 8.747, 24.746], [4.525, 4.435, 16.7], [4.546, 5.293, 21.103], [7.247, 8.788, 20.937], [4.874, 5.249, 23.202], [8.753, 8.753, 24.682], [8.717, 0.0, 22.726], [9.788, 8.747, 21.137], [5.994, 3.502, 22.905], [3.504, 1.754, 24.684], [8.722, 7.011, 22.716], [7.189, 7.239, 19.063], [0.75, 7.006, 22.916], [5.97, 5.406, 19.297], [8.152, 0.376, 15.151], [9.926, 5.244, 15.726], [3.505, 8.744, 24.672], [7.464, 7.002, 24.298], [7.366, 1.72, 20.977], [10.13, 5.257, 23.203], [2.468, 2.792, 18.539], [0.545, 3.487, 13.666], [7.458, 3.507, 24.298], [3.47, 6.983, 22.724], [8.629, 7.134, 20.567], [3.159, 0.103, 20.63], [10.13, 8.752, 23.215], [3.464, 0.006, 22.727], [3.465, 3.494, 22.718], [3.503, 5.24, 24.678], [10.13, 1.755, 23.21], [1.063, 1.755, 24.74], [1.06, 5.255, 24.736], [7.461, 0.004, 24.306], [8.611, 10.462, 20.626], [9.931, 7.276, 18.937], [0.742, 3.505, 22.919], [2.214, 0.0, 24.315], [6.314, 8.75, 24.73], [0.743, 0.002, 22.932], [8.493, 3.36, 20.52], [6.476, 3.417, 16.802], [6.309, 5.253, 24.727], [2.172, 8.75, 17.249], [8.75, 5.261, 24.669], [3.363, 3.423, 20.538], [5.998, 1.667, 19.455], [10.046, 10.362, 19.168], [4.626, 1.715, 21.093], [2.213, 6.997, 24.309], [0.976, 8.845, 18.89], [4.584, 8.765, 21.021], [4.873, 1.754, 23.208], [1.885, 6.956, 19.12], [6.311, 1.76, 24.731], [7.199, 5.988, 14.876], [9.867, 1.663, 21.019], [4.881, 8.748, 23.205], [3.397, 1.362, 17.521], [5.989, 0.004, 22.921], [10.144, 3.52, 19.373], [2.214, 3.501, 24.307], [5.996, 6.999, 22.907], [2.076, 4.996, 20.494], [0.628, 5.362, 14.206], [5.505, 0.375, 14.383], [7.495, 5.187, 20.599], [8.396, 6.545, 16.101], [0.246, 3.421, 11.76], [1.998, 0.257, 18.719], [4.034, 5.289, 15.162], [3.673, 6.952, 16.025], [0.167, 10.125, 15.684], [10.279, 1.777, 17.287], [6.905, 5.196, 17.549], [1.336, 7.85, 14.985], [5.38, 1.825, 17.396], [9.811, 1.429, 15.53], [7.464, 2.934, 18.733], [9.317, 4.863, 12.437], [4.411, 0.291, 19.037], [9.239, 7.968, 14.998], [3.17, 1.221, 15.534], [10.046, 5.556, 20.92], [4.638, 6.922, 19.133], [5.995, 8.76, 19.415], [6.921, 1.713, 14.213], [0.598, 5.454, 19.231]]}, "structure_after_r2SCAN": {"cell_angstrom": [10.5, 10.5, 30.0], "elements": "Si Si Si O Si O Si O O O O Si Si Si Si O O Si O Si Si O O Si O Si O O Si O O Si O Si O Si Si O Si Si Si O O O O O O O O Si O O O O Si O O O O O O O O O O O O O O O O O O Hf Hf O O O O O O O O O Hf O O O O O O O O Hf O O O Hf O Hf O O Hf O Hf Hf Hf O O O Hf O O Hf Hf O O Hf O O Hf Hf O O O Hf Hf O O Hf Hf O Hf O O O O Hf Hf O O Hf O O Te O O Te Te O Te O O O O O O Te O O O O O O O Te Te Te", "tags": "101111000111011101011101101001101000010001110000010101001001000001010111211112112111222122212111221211221122222222112222112121111211212112121221111111111111111111111111", "positions_angstrom": [[2.752, 6.328, 11.473], [4.583, 10.281, 6.179], [5.663, 6.017, 11.121], [8.788, 1.013, 9.878], [0.325, 8.236, 11.917], [8.35, 3.689, 10.12], [7.96, 3.932, 8.565], [3.571, 0.845, 5.422], [2.392, 4.998, 7.684], [5.427, 3.681, 19.054], [5.81, 6.844, 9.732], [8.618, 6.118, 11.725], [2.43, 1.911, 5.938], [2.966, 1.349, 11.562], [5.222, 2.899, 10.509], [3.052, 0.784, 10.004], [4.439, 0.126, 7.782], [2.771, 8.124, 15.687], [9.932, 1.533, 7.438], [8.169, 2.209, 10.814], [0.053, 8.712, 14.689], [4.336, 6.463, 11.968], [4.771, 2.489, 8.96], [4.024, 0.082, 14.26], [5.543, 4.456, 10.688], [3.667, 1.329, 8.584], [3.015, 6.319, 9.855], [2.744, 3.464, 5.51], [8.448, 7.494, 6.736], [6.115, 2.693, 14.432], [3.542, 9.103, 14.671], [3.612, 7.319, 6.466], [2.03, 5.071, 12.18], [7.721, 10.218, 5.998], [0.664, 5.128, 5.818], [2.115, 6.365, 8.515], [6.062, 6.389, 8.205], [9.184, 2.202, 12.082], [2.249, 4.91, 6.059], [8.604, 1.15, 8.291], [9.87, 1.815, 5.834], [4.029, 2.583, 11.544], [10.419, 8.576, 10.36], [8.768, 6.402, 10.116], [9.361, 3.34, 5.497], [0.924, 1.578, 5.369], [7.606, 2.42, 8.107], [9.434, 7.773, 8.014], [8.337, 8.736, 5.696], [9.925, 7.312, 9.438], [4.711, 6.505, 7.345], [6.56, 2.04, 10.99], [7.852, 10.403, 7.61], [0.257, 9.302, 13.146], [9.651, 4.77, 6.24], [9.295, 4.494, 7.813], [0.641, 6.312, 9.139], [6.132, 10.405, 5.653], [3.072, 6.178, 5.41], [9.611, 7.247, 12.326], [4.128, 8.732, 5.88], [7.008, 7.414, 7.43], [8.808, 6.131, 5.906], [6.715, 4.896, 8.195], [2.352, 7.602, 7.476], [3.464, 0.359, 12.749], [8.712, 0.802, 5.254], [1.841, 7.638, 11.869], [2.51, 1.845, 7.566], [8.553, 2.709, 15.475], [7.017, 6.229, 11.996], [1.461, 1.814, 11.91], [9.488, 1.899, 24.464], [3.959, 7.088, 20.407], [1.199, 1.843, 18.984], [2.704, 1.903, 20.632], [2.836, 9.054, 20.439], [9.458, 3.65, 22.51], [7.752, 10.638, 18.928], [2.034, 4.75, 15.373], [1.804, 8.885, 24.538], [4.701, 4.176, 16.158], [5.258, 5.393, 20.924], [7.977, 8.908, 20.666], [5.613, 5.387, 22.994], [9.492, 8.892, 24.474], [9.455, 0.138, 22.518], [10.555, 8.849, 20.857], [6.732, 3.641, 22.698], [4.242, 1.892, 24.476], [9.461, 7.149, 22.509], [7.771, 7.24, 18.936], [1.488, 7.144, 22.709], [6.602, 5.39, 19.234], [8.167, 0.262, 15.391], [9.962, 5.314, 16.0], [4.244, 8.882, 24.464], [8.202, 7.14, 24.091], [8.068, 1.88, 20.742], [10.868, 5.396, 22.996], [2.95, 2.927, 18.309], [0.467, 3.461, 13.739], [8.197, 3.645, 24.09], [4.209, 7.121, 22.516], [9.291, 7.218, 20.372], [3.865, 0.264, 20.405], [10.868, 8.89, 23.007], [4.203, 0.144, 22.52], [4.204, 3.632, 22.511], [4.242, 5.378, 24.47], [10.869, 1.893, 23.003], [1.802, 1.893, 24.533], [1.799, 5.393, 24.528], [8.2, 0.142, 24.098], [9.241, 10.637, 20.434], [10.485, 7.262, 18.695], [1.48, 3.643, 22.712], [2.953, 0.139, 24.108], [7.053, 8.888, 24.522], [1.482, 0.14, 22.724], [9.196, 3.559, 20.36], [6.906, 3.593, 16.153], [7.047, 5.392, 24.52], [2.405, 8.673, 17.116], [9.489, 5.4, 24.461], [3.961, 3.525, 20.386], [6.673, 1.902, 19.21], [10.605, 10.539, 18.958], [5.349, 1.853, 20.889], [2.952, 7.135, 24.101], [1.486, 8.99, 18.888], [5.364, 8.912, 20.752], [5.612, 1.892, 23.0], [2.378, 7.133, 19.191], [7.05, 1.898, 24.523], [7.505, 5.45, 14.79], [10.569, 1.823, 20.81], [5.62, 8.886, 22.998], [4.031, 1.597, 17.326], [6.728, 0.142, 22.714], [10.751, 3.662, 19.086], [2.952, 3.639, 24.099], [6.734, 7.137, 22.7], [2.752, 5.109, 20.298], [0.482, 5.315, 14.348], [5.664, -0.01, 14.202], [8.155, 5.351, 20.553], [8.322, 6.526, 16.065], [0.259, 3.392, 11.826], [2.62, 0.352, 18.506], [3.864, 5.133, 14.849], [3.743, 6.785, 15.776], [0.102, 9.878, 15.784], [10.754, 1.836, 17.051], [7.052, 5.325, 17.226], [1.357, 7.702, 14.944], [6.046, 2.036, 17.109], [9.996, 1.298, 15.457], [7.951, 3.442, 18.711], [9.291, 4.799, 12.353], [5.057, 0.535, 18.776], [9.27, 7.745, 14.76], [3.572, 1.104, 15.428], [10.719, 5.611, 20.698], [5.254, 6.954, 18.948], [6.668, 8.857, 19.179], [7.139, 1.189, 14.008], [1.264, 5.556, 19.0]]}, "run_times": ["melt and quench of 2 cells with the learned potential PET-MAD, 64 runs (168 atoms): 2,813 to 6,024 s each on 4 vCPUs (AMD EPYC, Intel Xeon).", "r²SCAN relaxation, 128 runs (168 atoms): 122 to 810 s each on 16 vCPUs (AMD EPYC, Intel Xeon).", "HSE06 single point, 4 runs (168 atoms): 427 to 714 s each on 16 vCPUs (AMD EPYC, Intel Xeon)."]}